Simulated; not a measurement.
{"formula": "Sc2Fe2Ge2C", "space_group": "C2/m", "property": "relaxed structure and formation energy", "method": {"name": "r²SCAN", "program": "dft", "known_error": "On magnetic metals in our tests, it missed measured formation enthalpies by 0.08 eV per atom and volumes by 2% on average. Its competing phases and elements may have used one too. Put on one zero, their energies agreed within 0.13 meV per atom in nine of ten, but about one magnetic run in fifty ended in another state."}, "notes": ["A learned potential took the relaxation's first steps, and DFT finished it. No distortion of lower symmetry was looked for, except any that an order of spins or orbitals brings, so the crystal may be unstable against one.", "The hull is built from a list of measured and predicted phases of these elements, in the same method. Most of those were relaxed by a learned potential and then loosely by DFT, which in a few left the potential's cell as it was.", "In our tests the cohesive energies of 22 transition metals missed by 0.4 eV per atom on average, and a compound carries its elements' errors in proportion.", "The states at the Fermi level are averaged over about 0.1 eV.", "Our list of phases has no other structure of this formula, so none was compared.", "r²SCAN puts the magnetic metals Cr, Fe and Co too low in energy beside many of their compounds, so one that has been made can seem unstable, most of all where that element is among its competing phases. In our tests, the formation energies of CoSb, Co₂P, Zr₂Co, HfCo₂, FeGe, FeSi and Cr₃Si lay about 0.1 to 0.2 eV per atom above measured ones, but those of Pt's alloys with Cr or Fe (CrPt₃, FePt, FePt₃ and Fe₃Pt) lay about as far below.", "r²SCAN can give a metal moments that are too large, or that the real one lacks, and can choose the wrong order."], "values": {"formation_energy_eV_per_atom": -0.529, "energy_above_hull_meV_per_atom": 0, "cohesive_energy_eV_per_atom": 5.21, "band_gap_eV": 0.0, "states_at_fermi_level_per_eV_per_atom": 0.35, "unenhanced_sommerfeld_coefficient_mJ_per_K2_per_mol_of_atoms": 0.83, "density_g_per_cm3": 5.77, "volume_Å3_per_atom": 14.76, "magnetic_order": "antiferromagnetic", "kind_of_order_is_decided_in_this_method": true, "net_moment_μB_per_formula_unit": 0.0, "dimensions_of_bonding": 3, "is_polar": false, "nearest_neighbours_Å": {"Fe–C": 1.84, "Sc–C": 2.39, "Fe–Ge": 2.4}, "neighbours": {"Sc": "2 C at 2.39 Å (97° apart), 5 Ge (3 at 2.84 and 2 at 3.00 Å), 5 Fe (2 at 2.99, 2 at 3.05 and 1 at 3.19 Å) and 1 Sc at 3.16 Å", "Fe": "1 C at 1.84 Å, 3 Ge (2 at 2.40 and 1 at 2.52 Å), 2 Fe at 2.55 Å and 5 Sc (2 at 2.99, 2 at 3.05 and 1 at 3.19 Å)", "Ge": "3 Fe (2 at 2.40 and 1 at 2.52 Å), 1 Ge at 2.51 Å and 5 Sc (3 at 2.84 and 2 at 3.00 Å)", "C": "2 Fe at 1.84 Å (180° apart) and 4 Sc at 2.39 Å [CFe₂Sc₄ octahedron, angles 83 to 97°]"}, "lowest_mixture_of_other_formulas": [{"formula": "ScGe", "space_group": "Cmcm", "share_of_atoms": 0.534, "formation_energy_eV_per_atom": -0.895, "structure_is_from": "the Materials Project"}, {"formula": "Fe15Ge", "space_group": "Cmmm", "share_of_atoms": 0.298, "formation_energy_eV_per_atom": -0.034, "structure_is_by_analogy": true}, {"formula": "C", "share_of_atoms": 0.118}, {"formula": "Sc3FeC4", "space_group": "Immm", "share_of_atoms": 0.05, "formation_energy_eV_per_atom": -0.499, "structure_is_from": "the Materials Project"}], "energy_above_that_mixture_meV_per_atom": -16}, "structure": {"cell": {"a": 10.391, "b": 3.583, "c": 6.722, "beta": 124.36}, "sites": [["Sc", "4i", 0.4391, 0, 0.7249], ["Fe", "4i", 0.2003, 0, 0.0764], ["Ge", "4i", 0.1442, 0, 0.6589], ["C", "2a", 0, 0, 0]], "relaxed_in": "r²SCAN", "before_relaxation": {"source": "a calculated one, made by putting other elements into a structure from the Materials Project or the Crystallography Open Database and relaxing it with the learned potential PET-OMat", "space_group": "C2/m", "cell": {"a": 10.332, "b": 3.807, "c": 6.473, "beta": 127.05}, "sites": [["Sc", "4i", 0.4458, 0, 0.7189], ["Fe", "4i", 0.197, 0, 0.0891], ["Ge", "4i", 0.1578, 0, 0.6909], ["C", "2a", 0, 0, 0]]}}, "notes_on_the_results": {"notes": ["The formation energy is relative to hcp Sc (ferromagnetic in r²SCAN, unlike the real metal; the moments lower it by about 40 meV per atom), ferromagnetic bcc Fe, diamond Ge and graphite.", "The relaxed crystal is itself among the listed phases, one from our own calculations."]}, "run_times": {"relaxation_and_ground_state": ["r²SCAN single point, 15 runs (7 atoms): from 11 s (384 k-points, light settings) to 31 s (360 k-points, spin-polarised, light settings) on 4 vCPUs (AMD EPYC), summing to 5.1 min.", "r²SCAN single point, 25 runs (spin-polarised): from 11 s (14 atoms, 160 k-points, light settings) to 38 s (14 atoms, 540 k-points) on 16 vCPUs (AMD EPYC), summing to 8.0 min.", "r²SCAN relaxation, 11 runs (spin-polarised): from 14 s (7 atoms, 432 k-points, 5 steps) to 81 s (28 atoms, 100 k-points, 10 steps) on 16 vCPUs (AMD EPYC), summing to 6.3 min.", "r²SCAN single point with band energies (14 atoms, 540 k-points, bands at 327 k-points, spin-polarised): 51 s on 16 vCPUs (AMD EPYC).", "Together these used 4.4 vCPU-hours."]}}